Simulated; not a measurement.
{"film": "amorphous In–Zn oxide (In:Zn = 1:3)", "defect": "one H in an oxygen vacancy", "series": "Single H atoms in oxygen vacancies in amorphous In–Zn oxide (In:Zn = 1:3), from site to site", "method": "Plane-wave PAW DFT in our DFT code, at the one k-point (¼, ¼, ¼) and at the film's own fixed lattice. r²SCAN found the structures, with the middle of a smooth cutoff at 330 eV in the searches and then at 540 eV. HSE06, DD-PBE0 and HISS are single points at those structures, at 510 eV. DD-PBE0 has 1/ε∞ = 0.252 of exact exchange, by the film's calculated ε∞, and HISS is a double range-separated hybrid. An even number of electrons was relaxed without spin, and then tested for a lower magnetic state in r²SCAN, but in the hybrids only at saddles with a narrow gap. \"HSE06, relaxed\" is no single point, but has each structure converged again in HSE06. At each charge DFT relaxed starting structures about the site, and for a full shell that stayed there a learned potential proposed more. The lowest form at the site was taken, which needn't be the lowest in the cell. Where hops were searched, it then settled, step by step, into any lower minimum that it reaches with its electrons kept, either over less than 0.2 eV or, if that minimum is no hop away, by a way no higher than its lowest hop. Values are for the settled form unless they say otherwise. Only forms with the H on metal were searched, and a hydroxyl beside trapped electrons may lie lower. Further electrons count as the defect's if a metal within 4.2 Å of the H has a good share of them, so their trap may be a new bond beside it. Some starts at −1 moved metals or an O by 1 to 3 Å to make room for one, and how fast such a form arises is unknown. The learned potential followed up only the first round of those starts, and only where that gave a new or lower form. A formation energy has the Fermi level at the conduction edge, counts O from ½O₂ and H from ½H₂ at rest, and has Kumagai and Oba's correction for a charge's images. A level (q/q′) is the Fermi level at which those charges tie. Levels are counted from the same method's conduction edge in the perfect cell, with its atoms at rest, so a negative one is in the gap and a positive one in the band. That edge is at Γ, from a 2×2×2 mesh. Electrons that spread over more than a quarter of the atoms are the band's, and give no value. Atoms' shares and charges, lengths and harmonic wavenumbers are r²SCAN's. A free energy adds the ideal gas and three modes for each atom that comes or goes, and no other change in the film's vibrations or edges. To see whether the glass itself had relaxed, each full shell's form was undone, with any missing O put back in the best of up to 25 holes. A form one hop away wasn't, and may include such a gain. It's the end of one of the lowest few hops, and others may end lower. In, Ga and Zn count as bonded to O within 2.65, 2.35 and 2.5 Å, and to H within 2.45, 2.2 and 2.25. A bond to O is broken or made if it passes that by 0.15 Å on both sides. Coordinates are in Å from the O, the vacant site, the H or the middle of two H.", "film's_making": "The film is modelled by 7 cubic, periodic and stoichiometric cells of 153 atoms, with no surface and no hydrogen of their own. A learned potential cooled each from a melt, at 30 K/ps from 1,900 to 700 K, at no pressure. Most compositions were cooled more slowly, but those like this one then tend to crystallise. 3 more of this film's cells were dropped for beginning to crystallise. r²SCAN relaxed the cells to zero pressure, though a cube keeps a shear stress of about 1 GPa, and aged them: it put a vacancy (neutral, and +2) or a proton at each O, or a hydride beside each metal atom, relaxed, undid that and relaxed again, and kept any form that was over 0.04 eV lower with no O–O or metal–metal bond. A wider search can still find lower ones. A sputtered or ALD film isn't made so, and its structure may differ.", "known_errors": "At 34 sites r²SCAN's search was repeated with twice the effort and another seed. Of their 60 forms, 49 kept their energy within 0.05 eV. Seven came out lower, by up to 0.4 eV (about 30% of r²SCAN's gap), and four higher, by up to 0.75. Forms in five compositions were relaxed again in cells eight times as large, in r²SCAN at the lower cutoff and with no new search. Some bare vacancies then gave their electrons to the band, and fell by 0.4 to 1.5 eV (30% of r²SCAN's gap or more), so the small cell can hold forms that a film wouldn't. They were all three neutral ones whose filled level lay within 0.3 eV of the conduction edge, three of 13 from there to 0.7, and seven of nine at +1 within 0.6, but none of 13 deeper forms. With electrons kept at the defect, 39 levels moved by 0.05 eV (root mean square; 4% of that gap), and 81 formation energies by 0.06, but 20 others, in which more than five atoms move over 0.5 Å, by 0.18 (15%). At the same structures, 16 r²SCAN levels differed in VASP by 0.04 eV, and 40 formation energies by 0.07 (root mean squares; 3 and 5% of the gap). From each method's conduction edge, 29 levels lay on average 0.57 eV higher in r²SCAN than in the RPA with G₀W₀'s edge, and 0.40 higher in HSE06 (19 and 14% of G₀W₀'s gap). DD-PBE0's and HISS's differed from the RPA's by 2 and 5% of it (root mean squares), though their gaps are 17% wider. Those tests were made before starts that rearrange the film were added at −1. With about twice the starts, that form's energy then stayed within 0.05 eV at 11 of 16 sites, fell at two, by up to 0.7 eV (about half of r²SCAN's gap), and rose at three, by up to 0.5. In cells eight times as large, 20 forms with two electrons trapped beside one H were relaxed again too. Five of the nine whose filled level lay over r²SCAN's conduction edge or within 0.3 eV of it gave them to the band, but none of 11 deeper ones. With their electrons kept, their levels moved by 0.05 eV (root mean square; 3% of r²SCAN's gap). ", "lab_check": "We found no measured thermodynamic level or formation energy of this defect in an amorphous film, so those and their trends with composition are unchecked. In crystalline ZnO, r²SCAN makes H on an O site a shallow donor, as is observed. Five of hydrogen's harmonic wavenumbers in crystalline ZnO and In₂O₃ were 5.3% from measured ones in r²SCAN (root mean square, with the stretches' anharmonicity taken out), which just misses our bar of 5%. This defect's two were 8% low and 5% high. HSE06's gap of amorphous InGaZnO₄ is 21% under measured ones, and DD-PBE0's and HISS's are 8 to 9% over.", "cell": {"atoms": "In18 Zn54 O81", "side_Å": 12.46, "film's_density_g/cm³": 6.03}, "site": "cell 6, site 146 (InZn3), an O that was chosen at random, apart from its cell's others", "that_O_in_the_perfect_film": {"its_metals_(and_how_many_O_each_has)": "Zn at 1.93 Å (4 O), Zn at 1.96 Å (4 O), In at 2.17 Å (6 O), Zn at 2.19 Å (4 O)", "Bader_charge_e": -1.28, "electron's_potential_energy_over_the_mean_at_O_eV": -0.18, "atoms_within_3.5_Å_xyz": "O 0.00 0.00 0.00; Zn 0.92 1.66 -0.31; Zn -1.34 0.15 -1.43; In 0.62 -2.04 0.37; Zn -1.17 1.24 1.38; O -2.09 1.71 -0.26; O 0.12 2.70 1.45; O 2.69 -1.56 -0.33; O -1.64 -2.52 1.11; O -0.08 -2.93 -1.34; O 0.69 -1.97 2.50; O -2.12 0.11 2.50; O 2.79 1.80 -0.49; O -0.81 -0.31 -3.25; Zn 3.42 0.13 0.25; Zn 0.88 -0.34 3.34"}, "cell's_gap_eV": {"r²SCAN": 0.94, "HSE06": 2.08, "DD-PBE0": 2.78, "HISS": 2.96, "HSE06, relaxed": 2.11}, "calculated_static_permittivity_in_the_correction": 13.3, "charges": [{"charge": "+1", "starting_structures": "25", "hydrogen_is": "H on metal", "hydrogen": [{"nearest_O_Å": 2.703, "its_metals": "Zn at 1.65 Å (3 O), Zn at 1.78 Å (3 O)", "Bader_charge_e": -0.43}], "from_the_chosen_site_Å": 0.67, "film's_change": {"furthest_move": "O by 1.01 Å", "move_over_0.5_Å": "2 O and 2 Zn", "bonds_broken": "1 In–O and 1 Zn–O", "bonds_made": "1 Zn–O"}, "atoms_within_3.5_Å_xyz": "H 0.00 0.00 0.00; Zn 0.81 1.32 -0.59; Zn -1.55 0.06 -0.87; In 0.46 -2.36 1.05; O -2.25 1.45 0.40; O -1.06 -0.45 -2.67; O -0.32 -2.83 -0.76; O 2.44 -1.71 0.33; O 2.55 1.64 0.14; O 1.38 1.34 -2.56; O 0.12 3.17 -0.72; Zn 3.16 -0.01 0.93; Zn -1.76 1.62 2.27; Zn 0.75 -0.45 -3.33", "H's_wavenumbers_cm⁻¹": [1335, 1017, 617], "formation_energy_eV": {"r²SCAN": 2.88, "HSE06": 2.98, "DD-PBE0": 3.29, "HISS": 3.61, "HSE06, relaxed": 2.99}, "of_which_the_images'_correction_in_r²SCAN_eV": 0.11, "to_add_for_a_free_energy_eV": {"for its O, against 0.2 bar of O₂": {"100 °C": -0.38}, "for its H, against 0.05 bar of H₂": {"100 °C": 0.3}, "note": "Those two gases can't be in equilibrium together. In H₂, water sets a far lower potential for O, which wasn't calculated."}}, {"charge": "0", "starting_structures": "8, of which 8 gave electrons to the conduction band", "no_form": "r²SCAN found none here, and the hybrids weren't tried."}, {"charge": "−1", "starting_structures": "66, of which 34 gave electrons to the conduction band, 5 trapped their charge elsewhere in the film and 2 went to another place or bonding", "hydrogen_is": "H on metal", "hydrogen": [{"nearest_O_Å": 2.776, "its_metals": "Zn at 1.70 Å (3 O), Zn at 1.89 Å (2 O)", "Bader_charge_e": -0.48}], "trapped_electrons": {"of_the_highest_filled_level": "Zn with 3 O has 18% (and gains 0.48 e), Zn with 2 O has 14% (and gains 0.50 e), In with 5 O has 7% (and gains 0.26 e)", "closest_of_those_metals": "Zn–Zn at 2.47 Å, against 2.94 in the perfect film"}, "from_the_chosen_site_Å": 1.88, "film's_change": {"furthest_move": "O by 1.19 Å", "move_over_0.5_Å": "1 O and 2 Zn", "bonds_broken": "1 Zn–O"}, "atoms_within_3.5_Å_xyz": "H 0.00 0.00 0.00; Zn 0.16 -0.97 1.38; Zn 0.08 0.19 -1.88; Zn -2.13 0.71 0.23; O -0.64 0.40 2.67; O 1.95 0.70 -1.96; O -1.46 2.46 0.42; O -0.07 -2.86 0.98; O 2.98 -0.27 0.66; Zn 2.69 -0.90 -1.17; O -2.77 -0.83 1.09; Zn -0.49 2.29 2.06; O -2.77 0.60 -1.59; In -0.15 -3.05 -1.15; O 1.68 -1.22 2.62; Zn -0.44 3.21 -1.01; O -0.37 2.08 -2.70; In 2.37 0.83 2.41", "H's_wavenumbers_cm⁻¹": [1301, 700, 604], "trapped_electrons'_Kohn–Sham_level_eV": {"r²SCAN": 0.09, "HSE06": -0.47, "DD-PBE0": -1.14, "HISS": -0.94, "HSE06, relaxed": -0.43}, "formation_energy_eV": {"r²SCAN": 4.72, "HSE06": 4.43, "DD-PBE0": 4.14, "HISS": 4.59, "HSE06, relaxed": 4.39}, "of_which_the_images'_correction_in_r²SCAN_eV": 0.1, "to_add_for_a_free_energy_eV": {"for its O, against 0.2 bar of O₂": {"100 °C": -0.38}, "for its H, against 0.05 bar of H₂": {"100 °C": 0.27}, "note": "Those two gases can't be in equilibrium together. In H₂, water sets a far lower potential for O, which wasn't calculated."}}], "level_(+1/−1)_from_the_conduction_edge_eV": {"r²SCAN": 0.92, "HSE06": 0.73, "DD-PBE0": 0.42, "HISS": 0.49, "HSE06, relaxed": 0.7}, "stable_charge_at_the_conduction_edge,_before_any_hop": {"r²SCAN": "+1", "HSE06": "+1", "DD-PBE0": "+1", "HISS": "+1", "HSE06, relaxed": "+1"}, "those_methods_agree_on_it": true, "formation_energy_of_this_site's_vacancy_with_no_H,_before_any_settling_elsewhere,_by_charge_eV": {"+2": {"r²SCAN": 2.79, "HSE06": 3.04, "DD-PBE0": 3.68, "HISS": 4.26, "HSE06, relaxed": 3.06}, "0": {"r²SCAN": 3.9, "HSE06": 3.75, "DD-PBE0": 3.77, "HISS": 4.2, "HSE06, relaxed": 3.74}}, "energy_of_filling_it_from_H₂,_for_each_H,_with_electrons_at_the_conduction_edge_eV": {"from charge 0 to +1": {"r²SCAN": -1.02, "HSE06": -0.77, "DD-PBE0": -0.48, "HISS": -0.6, "HSE06, relaxed": -0.75}, "from charge +2 to +1": {"r²SCAN": 0.09, "HSE06": -0.06, "DD-PBE0": -0.39, "HISS": -0.65, "HSE06, relaxed": -0.07}}, "notes": ["At charge −1, in r²SCAN, the highest filled level lies over the conduction edge or within 0.3 eV of it, so in a larger cell the band may take its electrons.", "At charge −1, a start whose charge was trapped further off, and so doesn't count as this defect's, lay 0.3 eV lower in the search.", "At charge −1, a start in which the vacancy or its H went to another place or bonding lay 0.4 eV lower in the search."], "note_on_the_runs": "A run of rough relaxations has up to four, with the time of all and the steps of the longest.", "run_times": ["rough r²SCAN relaxations of a search, in our DFT code, 19 runs (153 atoms): 47 to 597 s each on 8 vCPUs (AMD EPYC).", "relaxations with a learned potential, and not DFT, 2 runs (153 atoms): 5 to 6 s each on one shared H100.", "rough r²SCAN relaxations of a search, in our DFT code, 23 runs (153 atoms): 109 to 793 s each on 4 vCPUs (AMD EPYC, Intel Xeon).", "r²SCAN relaxation and single point, in our DFT code, 4 runs (153 atoms): 204 to 251 s each on 8 vCPUs (AMD EPYC, Intel Xeon).", "single points in HSE06, DD-PBE0, HISS, with the search for lower states, in our DFT code, 2 runs (153 atoms): 36 to 40 s each on one H200.", "HSE06 relaxation and single point, in our DFT code, 2 runs (153 atoms): 17 to 18 s each on one H200.", "r²SCAN force constants by finite differences, in our DFT code, 3 runs (153 atoms): 210 to 328 s each on 8 vCPUs (AMD EPYC, Intel Xeon).", "single points in HSE06, DD-PBE0, HISS, with the search for lower states, in our DFT code (153 atoms): 43 s on one H100.", "HSE06 relaxation and single point, in our DFT code (153 atoms): 53 s on one H100.", "the molecule O₂ in each method, in our DFT code (2 atoms): 72 s on one H200.", "the molecule H₂ in each method, in our DFT code (2 atoms): 55 s on one H200.", "single points in r²SCAN, HSE06, DD-PBE0, HISS, with the search for lower states, in our DFT code (153 atoms): 91 s on one H200.", "single points in HSE06, with the search for lower states, in our DFT code (153 atoms): 29 s on one H200."]}